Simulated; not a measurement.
{"formula": "SmBiW2O9", "space_group": "Pnma", "property": "relaxed structure and ground state", "method": {"name": "vdW-DF2", "program": "VASP 6.6.1", "in_general": "The crystal is relaxed with density functional theory in VASP, a plane-wave PAW code, using vdW-DF2, a nonlocal van der Waals functional, with spin. DFT starts from a learned potential's guess (PET-MAD or PET-OMat) where that lies near the starting structure, and from the starting structure too where the guess goes far. A few collinear magnetic orders are tried wherever a moment survives, and the relaxation keeps the starting symmetry unless such an order lowers it. All this is at 0 K, for perfectly ordered crystals, without zero-point energy, spin–orbit coupling or a Hubbard U. VASP gives the energies, forces and stresses, and our own optimiser moves the atoms and the cell, with the stress corrected for the finite cutoff.", "caveats": ["Sm's empty 4f level may really lie below the conduction band, and narrow the gap.", "Holding 4f in the core can leave false steps in formation energy against La and Lu, which keep it in the valence. We haven't measured them in vdW-DF2. A frozen 4f shell overstates the lanthanides' contraction. In our r²SCAN tests against measured cells, insulators' volumes were typically 2% too large with Pr or Nd and 1 to 2% too small with Dy to Tm, against 0.5% too large with Y, La or Lu.", "Spin–orbit coupling, which is left out, may narrow this gap. In our tests on 266 insulators with bismuth, pooled over methods from PBE and r²SCAN to hybrids and G₀W₀, it took 0.45 eV off the gap in the median, and up to 1.7.", "Our PAW files hold the 4f electrons of Sm in the core, as those of a trivalent ion, so its 4f moments and levels are left out unless a method treats that shell by name."]}, "notes": ["Sm is calculated as trivalent, with its 4f electrons held in the core, so their moment and levels are left out."], "structure": {"cell": {"a": 33.281, "b": 5.827, "c": 4.09}, "sites": [["Sm", "4c", 0.1674, 0.25, 0.2317], ["Bi", "4c", 0.0267, 0.25, 0.7922], ["W", "4c", 0.2934, 0.25, 0.296], ["W", "4c", 0.4207, 0.25, 0.7943], ["O", "4c", 0.24, 0.25, 0.2228], ["O", "4c", 0.2971, 0.25, 0.7378], ["O", "4c", 0.4264, 0.25, 0.2371], ["O", "8d", 0.0295, 0.5227, 0.2346], ["O", "8d", 0.1124, 0.5053, 0.2331], ["O", "8d", 0.1795, 0.0226, 0.7268]], "relaxed_in": "vdW-DF2", "starting_structure": "a measured one from the Crystallography Open Database", "before_relaxation": {"space_group": "Pnma", "cell": {"a": 32.38, "b": 5.664, "c": 3.996}, "sites": [["Sm", "4c", 0.1665, 0.25, 0.236], ["Bi", "4c", 0.0275, 0.25, 0.7956], ["W", "4c", 0.294, 0.25, 0.3001], ["W", "4c", 0.4223, 0.25, 0.7982], ["O", "4c", 0.241, 0.25, 0.225], ["O", "4c", 0.2981, 0.25, 0.74], ["O", "4c", 0.4281, 0.25, 0.238], ["O", "8d", 0.028, 0.5203, 0.2371], ["O", "8d", 0.111, 0.5039, 0.24], ["O", "8d", 0.1787, 0.024, 0.733]]}}, "values": {"volume_Å3_per_atom": 15.25, "density_g_per_cm3": 7.29, "formation_energy_eV_per_atom": -2.647, "band_gap_eV": 2.87, "least_direct_gap_eV": 2.97, "magnetic_order_without_4f_moments": "none"}, "measured": ["Measured at an unlisted temperature: a = 32.380 Å, b = 5.664 Å and c = 3.996 Å (Li et al., Dalton Transactions, 2011; COD 7016237). The relaxed volume is 8.2% larger. In the measured cell, the relaxed fractional coordinates put every atom within 0.06 Å of its measured place."], "notes_on_the_results": {"notes": ["Relaxed SmBiW₂O₉: space group Pnma, 52 atoms in the primitive cell, 15.25 Å³ per atom, 7.29 g/cm³", "Neighbours: Sm has 7 O at 2.36 to 2.49 Å [2 more O at 3.14 Å]. Bi has 6 O (2 at 2.29, 2 at 2.41 and 2 at 2.78 Å) [2 more O at 3.31 Å]. W1 has 5 O (4 at 1.80 to 1.85 and 1 at 2.29 Å) [WO₅ trigonal bipyramid]. W2 has 6 O (3 at 1.82, 2 at 2.14 and 1 at 2.29 Å) [WO₆ octahedron, uneven bonds, angles 77 to 103°]. O1 and O5 have 1 W at 1.80 to 1.82 Å and 1 Sm at 2.36 to 2.42 Å. O2 and O3 have 2 W (1 at 1.81 to 1.82 and 1 at 2.29 Å) (169 to 173° apart). O4 has 1 W at 2.14 Å and 3 Bi (1 at 2.29, 1 at 2.41 and 1 at 2.78 Å). O6 has 1 W at 1.85 Å and 2 Sm at 2.45 and 2.49 Å. The shortest Bi–W distance is 3.54 Å, Sm–W 3.66 Å and Bi–Bi 3.81 Å.", "DFT ends in this structure both from the starting structure and from a learned potential's guess.", "Formation energy: −2.647 eV per atom, from rhombohedral Sm (space group R-3m), rhombohedral Bi (space group R-3m), bcc W (space group Im-3m) and O₂ molecules.", "Holding 4f in the core can leave false steps in formation energy against La and Lu, which keep it in the valence. We haven't measured them in vdW-DF2. A frozen 4f shell overstates the lanthanides' contraction. In our r²SCAN tests against measured cells, insulators' volumes were typically 2% too large with Pr or Nd and 1 to 2% too small with Dy to Tm, against 0.5% too large with Y, La or Lu. Sm's empty 4f level may really lie below the conduction band, and narrow the gap.", "Magnetism: no moments survive from a start with parallel spins. Sm's 4f moment is left out, since its 4f electrons are held in the core.", "Band gap (vdW-DF2): 2.87 eV, indirect, from a point near k = (0.5, 0.39, 0.5) to a point near k = (0, 0, 0.42). The least direct gap is 2.97 eV, at a point near k = (0, 0, 0.44). Spin–orbit coupling, which is left out, may narrow this gap. In our tests on 266 insulators with bismuth, pooled over methods from PBE and r²SCAN to hybrids and G₀W₀, it took 0.45 eV off the gap in the median, and up to 1.7. Here k is in the reciprocal axes of the conventional cell."]}, "run_times": {"this_calculation": ["The learned potential PET-OMat, first guess at the structure, which DFT may not use (52 atoms): 18 s on 4 vCPUs (AMD EPYC).", "VASP, vdW-DF2 single point, 3 runs (52 atoms): from 10 min (15 k-points, spin-polarised, light settings) to 21 min (36 k-points) on 32 vCPUs, summing to 43 min.", "The learned potential PET-OMat, finite-difference Hessian to precondition DFT's relaxation, 2 runs (52 atoms): 17 to 22 s each on 4 vCPUs (AMD EPYC).", "VASP, vdW-DF2 relaxation, 2 runs (52 atoms): 44 min (12 k-points, 6 steps) and 1.8 h (15 k-points, 9 steps) on 32 vCPUs (AMD EPYC).", "VASP, vdW-DF2 single point with band energies (52 atoms, 20 k-points, bands at 88 k-points): 56 min on 32 vCPUs (AMD EPYC).", "Together these used 134 vCPU-hours."]}}